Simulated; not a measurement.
{"formula": "FeIr4Ga3", "space_group": "P4/mmm", "property": "orbital make-up of the electronic states", "method": {"name": "r²SCAN, with Löwdin's projections of the states", "program": "our DFT code", "known_error": "In our tests on 61 crystals, our DFT code and VASP agreed within 0.05 eV on a centre and 1 point on a share nine times in ten, but another choice of orbitals often changes a share by 10 to 60% of itself, and typically moves a centre by 0.1 eV, or by 0.3 for an early metal's d and 0.7 for a metal's p."}, "notes": ["Our DFT code projects the states on free atoms' orbitals, made orthogonal by Löwdin's method, and our own script averages over energy, so counts and shares are approximate.", "A shell's centre is the mean energy of the middle 80% of its filled states, over all its element's atoms, and its marks are the means around their 10% and 90% points. Its count includes its share of the bonds, so a formally empty shell has one too.", "Energies are from the Fermi level, and states are counted down to −12 eV, or −17 for Ga 4s and Ga 4p. A shell may have gaps between its marks, so its centre is a mean and needn't be a level. Weight in a distant band can pull a mark far out, and the centre too.", "Densities of states are of both spins, and are converged to about 5%, except beside narrow peaks and in dips. Those at the Fermi level are averaged over about 0.1 eV, so beside a steep edge they take in its tail.", "The rest of the states lies in shells that aren't named, such as most elements' outer s, or in no orbital, as between the atoms. Most metals' empty p shells aren't projected on, so their neighbours' counts and shares take in part of that weight.", "These states are calculated without spin–orbit coupling, which would split Ir 5d.", "The remaining notes are on the crystal's structure and ground state.", "r²SCAN puts the magnetic metals Cr, Fe and Co too low in energy beside many of their compounds, so one that has been made can seem unstable, most of all where that element is among its competing phases.", "r²SCAN can give a metal moments that are too large, or that the real one lacks, and can choose the wrong order."], "caution": "The crystal's structure or ground state is in some doubt; see the notes after the results.", "structure": {"cell": {"a": 4.287, "c": 5.984}, "sites": [["Fe", "1a", 0, 0, 0], ["Ir", "4i", 0, 0.5, 0.2507], ["Ga", "1b", 0, 0, 0.5], ["Ga", "1c", 0.5, 0.5, 0], ["Ga", "1d", 0.5, 0.5, 0.5]], "relaxed_in": "r²SCAN", "starting_structure": "a calculated one from the Alexandria database"}, "values": {"filled_shells": {"Fe 3d": {"electrons_per_atom": 6.4, "centre_eV": -4.46, "lower_mark_eV": -6.4, "upper_mark_eV": -1.8}, "Ir 5d": {"electrons_per_atom": 8.1, "centre_eV": -3.83, "lower_mark_eV": -6.6, "upper_mark_eV": -1.8}, "Ga 4s": {"electrons_per_atom": 1.0, "centre_eV": -8.93, "lower_mark_eV": -11.4, "upper_mark_eV": -5.0}, "Ga 4p": {"electrons_per_atom": 2.3, "centre_eV": -5.62, "lower_mark_eV": -9.6, "upper_mark_eV": -2.3}}, "states_at_the_fermi_level_per_eV_per_atom": 0.48, "mean_states_per_eV_per_atom_in_ranges_from_the_fermi_level": {"−1.5 to 0 eV": 0.25, "−0.3 to 0 eV": 0.2, "0 to 0.3 eV": 0.85, "0 to 1.5 eV": 0.76}, "shares_at_the_fermi_level_percent": {"Ir 5d": 56, "Fe 3d": 31, "Ga 4p": 8, "Ga 4s": 1, "the rest": 5}, "states_at_the_fermi_level_per_eV_per_atom_of_its_element": {"Fe 3d": 1.17, "Ir 5d": 0.53, "Ga 4s": 0.016, "Ga 4p": 0.097}}, "ground_state": {"method": "r²SCAN", "program": "our DFT code", "energy_above_hull_meV_per_atom": 6, "magnetic_order": "ferromagnetic", "kind_of_order_is_decided_in_this_method": false}, "notes_on_the_results": {"notes": ["Within 1.5 eV of the Fermi level the density of states, per eV and atom and averaged over about 0.1 eV, is highest (1.13) at +0.80 eV. It stays above half of that from +0.03 to +1.08 eV. Within 1.5 eV of the Fermi level it is lowest (0.11) at −0.30 eV.", "The remaining notes are on the crystal's structure and ground state.", "The magnetic order is undecided, since the lowest states are too close to rank with confidence."]}, "run_times": {"this_property": ["Our DFT code, r²SCAN single point with density of states (8 atoms, 384 k-points, 2,475-point k-mesh for the density of states, spin-polarised): 35 s on 16 vCPUs (AMD EPYC)."]}}